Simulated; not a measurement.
{"material": "amorphous C₆₁Si₂₅H₁₄ at 2.290 g/cm³", "nominal_atomic_percent": {"C": 61.0, "H": 14.0, "Si": 25.0}, "how_its_cells_were_made": "Learned potentials (NEPs) cooled 6 melts of about 113 atoms (starting temperature 4000 K) at 35 to 140 K/ps, at the stated density. Of several coolings of each, the amorphous one of lowest energy was annealed by the learned potential PET-MAD. The amorphous ones were 4 from NEP89. VASP, in r²SCAN+rVV10 without spin, then relaxed each glass's atoms at 0 K. Springs hindered gas molecules from forming while it was hot. The density is an input. So fast a quench leaves far more dangling bonds than a real film has, and the composition may really crystallise or unmix.", "cell": "Number 1 of 4. One cell's values scatter about the glass's.", "atoms_in_the_cell": {"C": 69, "H": 16, "Si": 28}, "structure": {"method": "A learned potential's quench, last relaxed in r²SCAN+rVV10 by our DFT code.", "cubic_cell_side_angstrom": 10.576, "positions_angstrom": {"C": [[1.69, 3.56, 7.39], [7.68, 3.71, 7.84], [10.55, 4.27, 9.45], [2.24, 7.22, 10.09], [8.17, 6.15, 3.95], [5.97, 9.87, 2.03], [2.19, 7.33, 6.27], [3.12, 9.61, 10.0], [6.36, 5.78, 1.95], [2.27, 1.45, 4.9], [0.49, 5.78, 7.41], [3.32, 8.14, 9.85], [5.87, 6.06, 10.07], [5.89, 1.21, 9.8], [10.45, 1.72, 3.36], [7.83, 2.53, 8.81], [3.07, 3.36, 2.45], [8.65, 9.49, 6.24], [4.7, 1.12, 10.5], [4.91, 6.35, 8.92], [1.75, 5.97, 6.71], [4.9, 3.54, 0.31], [4.17, 10.33, 0.19], [4.4, 8.54, 7.72], [9.72, 9.24, 4.17], [1.78, 10.22, 2.37], [9.56, 9.29, 2.79], [3.14, 0.94, 7.42], [10.54, 6.22, 4.02], [7.69, 5.43, 1.64], [0.24, 3.05, 4.08], [2.49, 4.73, 6.77], [6.56, 2.42, 9.58], [8.61, 5.75, 2.67], [5.31, 5.9, 0.89], [10.04, 5.9, 2.6], [4.56, 5.56, 7.78], [0.44, 9.25, 4.83], [7.42, 10.22, 1.51], [7.72, 9.76, 7.34], [3.94, 4.5, 2.32], [3.59, 4.53, 7.75], [9.29, 6.24, 4.85], [0.1, 5.91, 1.39], [7.45, 4.97, 8.39], [8.47, 9.44, 4.88], [6.12, 9.64, 3.47], [4.71, 9.79, 1.39], [6.85, 4.91, 9.82], [0.07, 2.01, 1.82], [4.78, 5.98, 6.35], [8.22, 9.66, 2.61], [0.36, 4.3, 7.93], [4.32, 5.54, 3.4], [4.21, 2.31, 0.55], [6.04, 3.61, 10.04], [4.58, 4.64, 1.11], [7.48, 9.59, 3.81], [4.37, 7.71, 8.84], [10.3, 9.54, 0.06], [9.36, 1.85, 0.93], [1.64, 8.42, 7.3], [3.12, 2.34, 1.48], [5.85, 5.91, 3.27], [3.69, 2.11, 8.12], [8.07, 4.91, 0.27], [7.69, 6.32, 7.58], [2.99, 3.3, 8.19], [6.79, 6.17, 4.29]], "H": [[7.33, 0.71, 1.81], [10.46, 3.04, 5.12], [6.45, 6.98, 10.15], [0.33, 3.08, 1.76], [8.52, 2.12, 1.6], [6.69, 9.96, 7.01], [10.26, 3.85, 3.59], [6.68, 8.52, 9.42], [0.88, 4.08, 10.04], [9.4, 1.49, 3.57], [6.25, 0.29, 9.36], [4.68, 6.76, 1.12], [0.6, 5.37, 4.34], [10.11, 3.84, 7.37], [5.67, 2.53, 3.77], [4.75, 2.19, 8.28]], "Si": [[9.42, 6.58, 6.66], [7.72, 8.14, 8.43], [9.72, 8.03, 9.63], [2.16, 3.15, 4.1], [4.15, 7.71, 6.12], [1.31, 7.56, 4.49], [9.71, 5.76, 10.4], [3.01, 9.71, 8.01], [9.08, 3.22, 10.19], [3.02, 6.99, 2.97], [3.94, 0.93, 5.62], [1.57, 7.0, 1.22], [1.58, 1.77, 6.65], [1.68, 1.16, 1.27], [3.92, 4.66, 5.14], [0.44, 9.05, 1.7], [5.43, 2.75, 5.25], [1.09, 7.26, 8.67], [1.11, 0.32, 3.96], [6.6, 5.75, 6.06], [0.11, 0.58, 7.93], [7.54, 3.57, 5.98], [1.23, 10.51, 9.93], [4.59, 9.48, 4.55], [10.55, 9.17, 6.66], [8.46, 0.71, 8.47], [3.38, 9.27, 2.61], [8.8, 0.14, 0.17]]}}, "density": {"method": "It's an input.", "g_per_cm3": 2.29}, "pressure": {"method": "The static pressure at that density, in r²SCAN+rVV10 by our DFT code.", "known_error": "It was within 1.5 GPa of VASP's in 19 films. It depends on the quench, and isn't a prediction of a deposited film's stress.", "gpa": -1.9}, "thermal_conductivity": {"method": "Calculated by the harmonic theory of Allen and Feldman, in r²SCAN+rVV10 without spin, by our plane-wave PAW DFT code. That relaxed the cell's atoms again at its volume, to 0.003 eV/Å, and found its force constants by perturbation theory, at 500 eV and the k-point (¼, ¼, ¼). They were interpolated to 4×4×4 wavevectors. The long-ranged forces of the Born charges are left out in this cell, where the filled and empty levels at that k-point, which may be a defect's, lie within 0.5 eV, and the levels there are smeared by 0.05 eV. A mode's diffusivity sums its couplings to the others by the heat flux, and we gave that sum's delta function a Gaussian's standard deviation of 2 meV, which is four spacings of the lower half of the modes. The modes have Bose–Einstein statistics, and the structure is frozen at every temperature. Anharmonicity, the long free paths of sound waves, any electrons' heat and a film's interfaces are left out.", "known_error": "It failed its check, and can read far too low. For 17 films of silicon nitride, silicon and carbon at room temperature, it gave a median 0.7 of the measured value, and 0.4 to 1.0 for eight in ten. It told them apart no better than one constant does. Hydrogenated silicon came out at a third of the measured value, and a bulk diamond-like carbon at under a tenth. Three carbon films read 0.8 to 1.5 at room temperature, and 0.4 to 0.9 at 100 K.", "cautions": ["Some of these results are doubtful; see the notes after them."], "at_300_k_w_per_m_k": 0.934, "along_x_y_and_z_at_300_k_w_per_m_k": [0.94, 0.875, 0.987], "by_temperature_w_per_m_k": {"100 K": 0.387, "150 K": 0.595, "200 K": 0.747, "250 K": 0.855, "300 K": 0.934, "400 K": 1.03, "500 K": 1.09, "600 K": 1.13}, "notes_on_the_results": {"cautions": ["In this cell, halving or doubling the Gaussian changes the value at 100 K by 17%."]}}, "notes_on_the_results": {"remarks": ["2 of the 6 melts ended with crystallites or stacked layers, and are left out."]}, "run_times": ["r²SCAN+rVV10 relaxation, perturbation theory and Allen–Feldman sums in our DFT code (113 atoms): 516 s on 16 vCPUs (AMD EPYC)."]}